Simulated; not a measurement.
{"formula": "GeV4S8", "space_group": "F-43m", "property": "band gap", "method": {"name": "HSE06, without phonons or spin–orbit coupling", "program": "dft", "known_error": "In our tests on 44 magnetic insulators of 3d metals, HSE06 missed the measured gap, mostly an edge of absorption, by 0.7 eV on average, and was usually too wide."}, "notes": ["Whether the gap is direct is judged in the zone of the magnetic cell, which is twice as large as the crystal's primitive cell and folds its bands.", "HSE06 can open a false gap in a magnetic chalcogenide, pnictide or intermetallic compound of V, Cr, Fe, Co or Ni that is really a metal, or make a real gap far too wide: in one of our tests three times the measured one.", "The remaining notes are on the crystal's structure and ground state.", "r²SCAN can choose the wrong magnetic order, or give one to a crystal that really has none."], "caution": "Some of these results are doubtful; see the notes after them.", "values": {"band_gap_eV": 1.03, "gap_type": "indirect, but nearly direct", "least_direct_gap_eV": 1.04}, "measured": ["Measured: band gap 0.3 eV (single crystal, dc resistivity).", "Measured: band gap 0.35 eV (cubic lacunar spinel, single crystal, 300 K, infrared reflectivity)."], "structure": {"cell": {"a": 9.794}, "sites": [["Ge", "4a", 0, 0, 0], ["V", "16e", 0.3925, 0.3925, 0.3925], ["S", "16e", 0.134, 0.134, 0.134], ["S", "16e", 0.6261, 0.6261, 0.6261]], "relaxed_in": "r²SCAN", "starting_structure": "a calculated one from the Materials Project"}, "ground_state": {"method": "r²SCAN", "program": "dft", "energy_above_hull_meV_per_atom": 4, "band_gap_eV": 0.14, "magnetic_order": "antiferromagnetic", "kind_of_order_is_decided_in_this_method": false}, "notes_on_the_results": {"notes": ["HSE06's state is the lower of two that were found with the d or f orbitals filled differently, by 19 meV per atom.", "The remaining notes are on the crystal's structure and ground state.", "The magnetic order is undecided, since the states that were compared may fill their orbitals differently.", "In its magnetic order, a distortion strains the crystal by up to 0.9% and shifts atoms by up to 0.03 Å, which is averaged out in the structure that is given.", "Calculated moments can open a gap as narrow as this crystal's in one that is really a metal, as r²SCAN's do in TaSe₂, though a real gap may also be wider."]}, "run_times": {"this_property": ["HSE06 single point with band energies (26 atoms, 3×3×3 k-mesh, bands at 4 k-points, spin-polarised): 4.8 min on 16 vCPUs (AMD EPYC).", "HSE06 single point with band energies (26 atoms, 3×3×3 k-mesh, bands at 4 k-points, spin-polarised): 5.8 min on 32 vCPUs (AMD EPYC).", "PBEsol+U single point, 4 runs (26 atoms, 8 k-points, spin-polarised): 14 to 32 s each on 4 vCPUs, summing to 89 s.", "PBEsol+U search for the lowest filling of the orbitals (26 atoms, 8 k-points, spin-polarised, light settings): 4.0 min on 4 vCPUs (AMD EPYC).", "Together these used 4.7 vCPU-hours."]}}